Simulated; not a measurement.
{"formula": "CdBeSe2", "space_group": "Pna2_1", "property": "lattice thermal conductivity", "of": {"temperature_K": 300}, "method": {"name": "the phonons' Boltzmann equation with three-phonon, four-phonon and isotope scattering, and wave-like tunnelling between branches, on forces from r²SCAN", "program": "The DFT code, phono3py 4.13 and FourPhonon 1.3, with our own scripts for the force constants", "known_error": "In our test of r²SCAN near 300 K on 44 crystals that are bonded in three dimensions, it lay typically 13% above single crystals' measured values and 50% above polycrystals', and one in ten was off by a factor of 2."}, "notes": ["Cd and Be are ordered here on sites with like surroundings, over which a real sample may mix them at random. The conductivity is the ordered model's. Scattering by disorder is left out, so the disordered alloy's may be several times lower, above all where it mixes unlike masses.", "The conductivity is a mean over directions, for the perfect lattice as it is at 0 K, whether or not that survives to this temperature.", "The force constants were fitted to the forces in 86 randomly displaced supercells, with Born charges found by perturbation theory with r²SCAN.", "The strongest bonds set the cubic forces' share, which says little of a loosely held atom.", "The carriers' medians are weighted by the heat that each mode carries, and that of the free path needn't be the product of the other two. These medians follow whichever modes still carry the heat, so more scattering can raise them.", "Branches are counted from the lowest at each wavevector.", "The phonons' mesh has 441 wavevectors, and a listed mode's share of the heat is that of all its equivalent wavevectors together. The modes nearest Γ also stand for the longer waves that the mesh misses, so their shares, and those of the lowest frequencies, depend on the mesh.", "Tunnelling between branches is in the conductivity, and is left out of the shares of the heat and of the medians.", "An element's sites are numbered in the order in which the structure lists them.", "Wavevectors q are in the reciprocal axes of the conventional cell.", "The remaining notes are on the crystal's structure and ground state.", "The gap in r²SCAN is typically 20 to 30% too narrow, by our tests."], "values": {"conductivity_W_per_m_K": 6.6, "conductivity_by_axis_W_per_m_K": {"a": 6.1, "b": 7.1, "c": 6.7}, "isotopically_pure_conductivity_W_per_m_K": 6.8, "conductivity_in_100_nm_grains_W_per_m_K": 2.6, "conductivity_by_axis_within_one_100_nm_grain_W_per_m_K": {"a": 2.2, "b": 2.9, "c": 2.6}, "frequency_below_which_heat_is_carried_in_100_nm_grains_cm-1": {"50%": 44, "90%": 152}, "percent_of_heat_by_the_lowest_three_branches_in_100_nm_grains": 60, "lattice_thermal_diffusivity_mm2_per_s": 4.0, "isochoric_heat_capacity_MJ_per_m3_K": 1.66, "heat_carriers": {"median_free_path_nm": 250, "median_speed_km_per_s": 2.1, "median_lifetime_ps": 93, "percent_of_heat_capacity_that_carries_half_the_heat": 0.36}, "frequency_below_which_heat_is_carried_cm-1": {"50%": 30, "90%": 74}, "percent_of_heat_by_frequency_cm-1": {"0 to 20": 17, "20 to 40": 57, "40 to 60": 13, "60 to 80": 4, "80 to 100": 1, "100 to 120": 0, "120 to 140": 2, "140 to 160": 3, "over 160": 3}, "percent_of_heat_by_branch": {"1": 32, "2": 27, "3": 24, "4": 1, "5": 2, "6": 1, "7 to 48": 13}, "modes_that_carry_the_most_heat": [{"branch": 3, "at": "q = (0, 1/7, 1/9)", "equivalent_wavevectors": 4, "frequency_cm-1": 36, "speed_km_per_s": 4.1, "lifetime_ps": 95, "percent_of_heat": 4.0}, {"branch": 3, "at": "q = (1/7, 0, 0)", "equivalent_wavevectors": 2, "frequency_cm-1": 30, "speed_km_per_s": 4.0, "lifetime_ps": 140, "percent_of_heat": 3.9}, {"branch": 3, "at": "q = (0, 1/7, 0)", "equivalent_wavevectors": 2, "frequency_cm-1": 27, "speed_km_per_s": 4.3, "lifetime_ps": 130, "percent_of_heat": 3.6}, {"branch": 3, "at": "q = (1/7, 0, 1/9)", "equivalent_wavevectors": 4, "frequency_cm-1": 37, "speed_km_per_s": 3.8, "lifetime_ps": 81, "percent_of_heat": 3.2}, {"branch": 3, "at": "q = (0, 0, 1/9)", "equivalent_wavevectors": 2, "frequency_cm-1": 28, "speed_km_per_s": 4.8, "lifetime_ps": 100, "percent_of_heat": 3.1}, {"branch": 2, "at": "q = (1/7, 1/7, 1/9)", "equivalent_wavevectors": 8, "frequency_cm-1": 26, "speed_km_per_s": 2.4, "lifetime_ps": 110, "percent_of_heat": 2.9}, {"branch": 1, "at": "q = (1/7, 0, 0)", "equivalent_wavevectors": 2, "frequency_cm-1": 15, "speed_km_per_s": 2.1, "lifetime_ps": 350, "percent_of_heat": 2.8}, {"branch": 1, "at": "q = (0, 1/7, 0)", "equivalent_wavevectors": 2, "frequency_cm-1": 14, "speed_km_per_s": 2.3, "lifetime_ps": 370, "percent_of_heat": 2.7}], "heat_capacity_weighted_anharmonic_linewidth_percent_of_frequency": 0.95, "cubic_forces_at_classical_thermal_displacements_percent_of_harmonic": 20, "four_phonon_percent_of_heat_carrying_phonons_scattering": 10, "tunnelling_percent_of_conductivity": 2}, "structure": {"cell": {"a": 6.785, "b": 8.032, "c": 6.525}, "sites": [["Cd", "4a", 0.0887, 0.1227, 0], ["Be", "4a", 0.0719, 0.6258, 0.0014], ["Se", "4a", 0.0534, 0.5982, 0.6575], ["Se", "4a", 0.109, 0.1518, 0.5961]], "relaxed_in": "r²SCAN", "starting_structure": "a calculated one from the Alexandria database"}, "ground_state": {"method": "r²SCAN", "program": "dft", "energy_above_hull_meV_per_atom": 26, "magnetic_order": "none"}, "notes_on_the_results": {"notes": ["The conductivity would be 12% higher without four-phonon scattering, and 1% lower in the relaxation-time approximation.", "Our own correction for the longest sound waves, which phono3py's mesh samples poorly, gives 20% of the conductivity.", "The grains' walls are taken to scatter every phonon. The conductivity in grains includes 0.12 W/(m K) of tunnelling, which was calculated again with the walls' scattering added to the modes' widths. The values by axis within one grain include tunnelling.", "By the fitted force constants, the lowest optical mode at Γ is 50 cm⁻¹, moving the atoms mostly along a, with 67% of its kinetic energy on Cd and 33% on Se (26% on Se1); and the lowest mode of the waves that double the cell, at q = (1/2, 0, 0), is 41 cm⁻¹, moving the atoms mostly along b, with 56% of its kinetic energy on Cd and 42% on Se (22% on Se2 and 20% on Se1). A mode can be low because its atoms are heavy, so these shares needn't show which atom is held most loosely.", "A separate calculation of its harmonic spectrum, by frozen waves, found no imaginary mode at its own wavevectors."]}, "run_times": {"this_property": ["Drawing of randomly displaced supercells: 2 s on 4 vCPUs (AMD EPYC).", "r²SCAN single point, 90 runs: from 13 s (48 atoms, 2×2×2 k-mesh) to 60 s (80 atoms, 9 k-points) on 16 vCPUs (AMD EPYC), summing to 40 min.", "r²SCAN DFPT permittivity and Born charges with their ground state (16 atoms, 48 k-points, further k-points of its own for the field's response): 68 s on 16 vCPUs (AMD EPYC).", "phono3py and FourPhonon, phonon Boltzmann transport with three-phonon scattering and randomly sampled four-phonon processes, after a fit of force constants to given forces (16 atoms, 441 three-phonon q-points): 3.0 min on 16 vCPUs (AMD EPYC).", "Together these used 12 vCPU-hours."]}}